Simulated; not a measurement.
{"formula": "ZnV3O7", "space_group": "P-1", "property": "a calculation that gave no result", "of": {"calculation": "a core-hole calculation", "settings": {"element": "V", "functional": "hse06"}}, "method": {"name": "a core-hole calculation in HSE06, for the crystal as relaxed in r²SCAN+U (U = 1 eV on V)", "program": "dft"}, "notes": ["The remaining notes are on the crystal's structure and ground state.", "r²SCAN+U can choose the wrong magnetic order, or give one to a crystal that really has none.", "A U can give moments to a compound with one d electron that really has none, as it does the metal SrVO₃, and VO₂, whose ions really pair."], "structure": {"cell": {"a": 6.516, "b": 6.592, "c": 6.627, "alpha": 71.08, "beta": 71.4, "gamma": 72.09}, "sites": [["Zn", "2i", 0.1457, 0.127, 0.1158], ["V", "2i", 0.1234, 0.2755, 0.5758], ["V", "2i", 0.2791, 0.5852, 0.1289], ["V", "2i", 0.4236, 0.8543, 0.7079], ["O", "2i", 0.011, 0.3271, 0.8739], ["O", "2i", 0.117, 0.9879, 0.6752], ["O", "2i", 0.1685, 0.5805, 0.4439], ["O", "2i", 0.2568, 0.2632, 0.2614], ["O", "2i", 0.3343, 0.877, 0.0004], ["O", "2i", 0.4151, 0.5501, 0.8365], ["O", "2i", 0.4458, 0.1655, 0.5775]], "relaxed_in": "r²SCAN+U (U = 1 eV on V)", "starting_structure": "a guess, made by putting other elements into another crystal's structure, and relaxing or resizing it with learned potentials"}, "ground_state": {"method": "r²SCAN+U", "program": "dft", "energy_above_hull_meV_per_atom": 89, "magnetic_order": "ferrimagnetic"}, "notes_on_the_results": {"notes": ["The DFT code gave no binding energy, since with the hole the supercell's moments or occupations changed by more than it allows for a hole.", "The remaining notes are on the crystal's structure and ground state.", "The crystal's relaxation began in space group R-3 with 22 atoms in the primitive cell, and didn't keep that symmetry."]}, "run_times": {"this_calculation": ["HSE06 single point (22 atoms, 32 k-points, spin-polarised): 6.7 min on 16 vCPUs (AMD EPYC).", "PBEsol+U DFPT permittivity and Born charges with their ground state (22 atoms, 150 k-points, further k-points of its own for the field's response, spin-polarised): 2.1 min on 16 vCPUs (AMD EPYC).", "pydefect, image-charge correction: 2 s on 4 vCPUs (AMD EPYC).", "HSE06 ΔSCF core-level binding energy from a ground state and a core-hole run, with its final state rejected (88 atoms, 8 k-points, spin-polarised): 2.1 h on 32 vCPUs (Intel Xeon).", "Together these used 69 vCPU-hours."]}}